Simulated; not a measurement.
{"material": "amorphous SiO₂/largely crystalline HfO₂ with an oxide layer of 50% Cs and 50% Tl", "family": "dipole layers between amorphous silica and largely crystalline hafnia", "design": {"dopant": "Tl", "codopant": "Cs", "share": 50}, "added_cations_1e14_per_cm2": {"Cs": 3.63, "Tl": 3.63}, "method": "Learned potentials made this structure. NEP89 quenched the two films, and PET-MAD relaxed them, and then, with every mass set to 25 u, melted the middle of the stack at 5000 K, held it at 3200 K for 4.5 ps, cooled it to 1400 K in 9 ps and then to 100 K, and relaxed it. r²SCAN at 500 eV (PAW, Γ point, dipole correction) then relaxed it for up to 12 steps, towards 0.12 eV/Å. Atoms tagged 0 stayed where the potentials put them, and those tagged 2 moved as one body. The undoped stacks' and crystalline oxides' values were calculated beforehand in the DFT code, with the same PAW files. A threshold shift is the vacuum step of a blank, which is the same stack with a layer of HfO₂, less this stack's.", "check_against_measurements": "This method missed its check: for six elements, differences between mean shifts were 0.32 V off, where 0.25 was allowed and predicting no change gives 0.44. That supports a large change's direction, and not its size. The other quantities are unchecked. No measured shift was compared for Cs. No measured shift was compared for Tl.", "limits": "There is no silicon channel, gate metal or fixed charge, and the layer was put at the interface by hand. The potentials have no explicit long-range electrostatics. PET-MAD's energies favour large dipoles more than r²SCAN's do, so it probably exaggerates differences between layers. The slab's free faces can set its gap. The melt's height is fixed by an assumed volume for each oxide, which the added thickness mostly repeats.", "note": "This is one small glass. Its step scatters from glass to glass by 0.6 to 1.2 V, depending on the layer, so only the mean of many is a prediction. A state's shares are as the DFT code divides it among the atoms, and another division would give other shares.", "zero_of_the_shifts": "The blank only adds HfO₂ to HfO₂, which should shift nothing, yet its vacuum step lies 0.26 ± 0.05 V from that of the stack with no layer, for an unknown cause. So the zero of these shifts is unsure by about that much, and those from the blank were mostly more negative than the measured ones.", "threshold_shift_of_all_cells_V": {"mean": -1.722, "standard_error": 0.103, "cells": 122, "mean_from_the_stack_with_no_layer": -1.457}, "left_out_of_the_mean_because": "the gap was under 0.2 eV", "r2SCAN": {"vacuum_step_hafnia_less_silica_eV": 3.165, "slab_gap_eV": 0.02, "highest_filled_state_shares": {"O": 0.59, "Si": 0.0, "Hf": 0.05, "Tl": 0.36, "Cs": 0.01}, "lowest_empty_state_shares": {"O": 0.33, "Si": 0.04, "Hf": 0.0, "Tl": 0.63, "Cs": 0.0}, "threshold_shift_V": -4.582, "largest_force_left_eV_per_angstrom": 0.116, "dopants": {"Cs": {"effective_coordination_number": 4.36, "oxygen_bond_angstrom": 3.076, "share_of_its_oxygens_on_Si": 0.35, "share_of_its_oxygens_on_Hf": 0.65}, "Tl": {"effective_coordination_number": 5.45, "oxygen_bond_angstrom": 2.717, "share_of_its_oxygens_on_Si": 0.67, "share_of_its_oxygens_on_Hf": 0.33}}, "Si_O_Si_bridges": 46, "oxygens_on_one_Si": 4, "O_O_bonds": 0}, "structure_from_the_learned_potentials": {"cell_angstrom": [10.5, 10.5, 30.0], "elements": "O O O O O O Si O O O O O Si Si O O Si O O Si O O Si Si O O O Si O Si Si O O O O O Si O O O Si O O Si Si Si O Si Si Si Si Si O O Si Si O O O O O Si O O Si O O O O O O O Hf O Hf Hf O Hf Hf Hf O Hf O O O O O O O Hf Hf O Hf Hf O O O O Hf O O O Hf O O O O Hf O O O O O Hf O O O Hf Hf Hf O Hf O O O Hf Hf O O O O O O O O O O Hf Hf O O O Hf O Tl O Cs O Tl Tl Cs Cs O Cs O Tl", "tags": "110111010000111101000011111101010110011010100010111110011111100110000001211121212222122121212111212211212112111221112111122221221122122221211122111111111111", "positions_angstrom": [[6.218, 3.74, 10.864], [3.241, 0.944, 12.413], [5.738, 10.232, 6.354], [5.511, 10.01, 13.121], [2.515, 6.9, 11.704], [3.054, 10.226, 10.278], [6.43, 6.566, 7.582], [0.001, 4.285, 13.117], [1.25, 0.537, 7.467], [0.655, 1.933, 5.346], [3.642, 8.702, 6.792], [6.142, 5.999, 9.104], [4.861, 3.411, 11.7], [5.32, 7.272, 9.966], [10.019, 1.325, 9.108], [7.65, 0.522, 14.016], [0.728, 7.141, 7.983], [1.747, 1.921, 9.901], [9.621, 7.134, 5.436], [8.644, 1.46, 8.321], [10.139, 5.967, 7.74], [3.02, 0.403, 5.674], [3.895, 6.336, 12.476], [8.368, 1.657, 13.191], [6.74, 8.847, 15.215], [7.858, 1.723, 11.643], [7.967, 8.749, 12.768], [9.685, 5.065, 11.957], [0.461, 9.756, 5.241], [6.959, 9.519, 13.845], [0.999, 1.764, 8.503], [5.125, 6.877, 11.476], [2.16, 6.698, 7.33], [1.097, 7.503, 9.508], [5.612, 8.902, 9.806], [4.944, 6.432, 6.867], [1.363, 0.512, 5.85], [7.683, 2.512, 9.145], [9.883, 7.795, 14.46], [7.773, 0.113, 8.095], [4.584, 10.16, 9.711], [8.379, 9.39, 5.924], [5.301, 2.312, 12.837], [7.14, 9.61, 6.981], [4.124, 10.233, 6.731], [3.674, 7.267, 7.503], [3.855, 2.655, 10.618], [10.28, 2.947, 6.331], [1.025, 7.149, 11.1], [9.304, 7.797, 13.018], [2.906, 1.279, 10.849], [7.679, 3.024, 10.713], [8.843, 4.081, 10.973], [0.056, 8.493, 7.387], [9.87, 8.713, 5.935], [4.915, 0.772, 12.393], [0.013, 8.123, 11.87], [0.378, 5.636, 11.006], [4.004, 4.684, 12.132], [8.784, 6.272, 12.504], [10.011, 1.638, 13.356], [9.252, 5.818, 6.384], [8.962, 2.128, 6.869], [4.05, 6.605, 13.98], [9.932, 3.135, 14.105], [9.746, 4.379, 5.74], [3.961, 7.389, 9.098], [6.796, 8.162, 7.645], [7.65, 5.815, 6.789], [4.055, 0.388, 8.225], [0.745, 3.134, 7.647], [5.332, 0.669, 10.761], [5.221, 6.677, 23.229], [5.252, 4.176, 21.104], [1.836, 0.51, 19.134], [8.859, 5.714, 19.328], [5.22, 2.793, 24.702], [7.007, 8.244, 20.508], [3.47, 4.089, 24.332], [0.308, 3.438, 17.544], [1.721, 2.793, 24.704], [6.972, 9.34, 24.33], [10.471, 0.31, 22.944], [6.97, 2.839, 22.748], [7.557, 9.287, 18.83], [5.223, 8.045, 24.7], [5.22, 10.485, 24.754], [9.875, 2.054, 18.959], [3.469, 2.838, 22.747], [1.826, 5.875, 19.111], [3.471, 9.339, 24.33], [6.996, 6.577, 19.178], [6.968, 4.089, 24.332], [10.213, 2.954, 20.698], [3.564, 1.577, 19.13], [0.433, 4.444, 19.615], [3.471, 0.311, 22.94], [9.051, 4.574, 17.667], [8.719, 6.675, 23.23], [10.474, 8.09, 22.744], [8.741, 9.44, 21.055], [8.648, 1.642, 21.171], [10.471, 9.337, 24.331], [1.627, 1.946, 20.933], [3.472, 5.562, 22.943], [10.494, 7.029, 19.003], [5.275, 1.652, 21.165], [1.72, 6.675, 23.228], [8.509, 4.172, 20.597], [1.608, 4.953, 17.33], [6.195, 4.02, 18.797], [8.721, 8.044, 24.701], [8.72, 10.486, 24.759], [6.808, 2.897, 20.522], [3.243, 4.463, 19.589], [5.232, 6.914, 21.123], [10.472, 2.837, 22.75], [8.667, 0.288, 19.558], [0.055, 8.411, 20.617], [3.642, 2.787, 20.647], [7.132, 1.534, 19.044], [5.222, 1.426, 23.229], [3.472, 8.088, 22.745], [1.72, 5.235, 24.755], [5.22, 5.235, 24.756], [5.132, 5.529, 19.645], [1.72, 1.425, 23.232], [8.722, 2.794, 24.705], [1.421, 1.721, 17.528], [3.629, 6.899, 18.952], [8.717, 5.235, 24.758], [6.969, 5.561, 22.942], [1.741, 6.929, 20.992], [6.974, 8.09, 22.744], [1.72, 8.044, 24.699], [6.973, 0.313, 22.942], [1.722, 10.484, 24.757], [3.474, 8.438, 20.425], [10.47, 4.089, 24.334], [1.78, 9.557, 20.901], [5.266, 9.303, 20.329], [8.827, 6.92, 21.071], [8.723, 1.426, 23.233], [10.468, 5.561, 22.944], [5.355, 10.373, 17.992], [10.468, 9.918, 19.11], [3.704, 2.993, 16.296], [10.478, 3.174, 15.561], [5.353, 3.144, 8.185], [2.382, 4.699, 9.63], [9.474, 9.874, 16.258], [2.542, 7.926, 15.955], [8.261, 3.153, 13.896], [7.217, 6.165, 15.517], [2.91, 9.427, 18.656], [7.302, 2.845, 17.038]]}, "structure_after_r2SCAN": {"cell_angstrom": [10.5, 10.5, 30.0], "elements": "O O O O O O Si O O O O O Si Si O O Si O O Si O O Si Si O O O Si O Si Si O O O O O Si O O O Si O O Si Si Si O Si Si Si Si Si O O Si Si O O O O O Si O O Si O O O O O O O Hf O Hf Hf O Hf Hf Hf O Hf O O O O O O O Hf Hf O Hf Hf O O O O Hf O O O Hf O O O O Hf O O O O O Hf O O O Hf Hf Hf O Hf O O O Hf Hf O O O O O O O O O O Hf Hf O O O Hf O Tl O Cs O Tl Tl Cs Cs O Cs O Tl", "tags": "110111010000111101000011111101010110011010100010111110011111100110000001211121212222122121212111212211212112111221112111122221221122122221211122111111111111", "positions_angstrom": [[6.217, 3.687, 10.889], [3.247, 0.872, 12.433], [5.738, 10.232, 6.354], [5.564, 10.005, 13.13], [2.539, 6.871, 11.631], [3.071, 10.209, 10.28], [6.43, 6.566, 7.582], [-0.042, 4.319, 13.243], [1.25, 0.537, 7.467], [0.655, 1.933, 5.346], [3.642, 8.702, 6.792], [6.142, 5.999, 9.104], [4.871, 3.406, 11.759], [5.318, 7.276, 9.972], [10.03, 1.298, 9.087], [7.699, 0.497, 14.079], [0.728, 7.141, 7.983], [1.768, 1.873, 9.891], [9.621, 7.134, 5.436], [8.644, 1.46, 8.321], [10.139, 5.967, 7.74], [3.02, 0.403, 5.674], [3.893, 6.365, 12.491], [8.406, 1.672, 13.302], [6.79, 8.775, 15.206], [7.897, 1.727, 11.742], [8.004, 8.783, 12.746], [9.671, 5.065, 12.047], [0.461, 9.756, 5.241], [7.008, 9.503, 13.868], [0.999, 1.764, 8.503], [5.13, 6.896, 11.478], [2.16, 6.698, 7.33], [1.052, 7.474, 9.516], [5.617, 8.906, 9.788], [4.944, 6.432, 6.867], [1.363, 0.512, 5.85], [7.733, 2.49, 9.205], [9.873, 7.817, 14.496], [7.773, 0.113, 8.095], [4.598, 10.172, 9.724], [8.379, 9.39, 5.924], [5.292, 2.295, 12.879], [7.14, 9.61, 6.981], [4.124, 10.233, 6.731], [3.674, 7.267, 7.503], [3.809, 2.657, 10.724], [10.28, 2.947, 6.331], [1.013, 7.115, 11.123], [9.309, 7.811, 13.05], [2.911, 1.254, 10.886], [7.697, 2.996, 10.774], [8.83, 4.085, 11.052], [0.056, 8.493, 7.387], [9.87, 8.713, 5.935], [4.925, 0.755, 12.435], [0.036, 8.11, 11.901], [0.362, 5.614, 11.076], [4.053, 4.713, 12.157], [8.772, 6.297, 12.532], [10.043, 1.695, 13.479], [9.252, 5.818, 6.384], [8.962, 2.128, 6.869], [3.988, 6.706, 13.978], [9.919, 3.175, 14.273], [9.746, 4.379, 5.74], [3.961, 7.389, 9.098], [6.796, 8.162, 7.645], [7.65, 5.815, 6.789], [4.055, 0.388, 8.225], [0.745, 3.134, 7.647], [5.328, 0.678, 10.779], [5.196, 6.652, 23.488], [5.233, 4.16, 21.36], [1.795, 0.499, 19.395], [8.844, 5.682, 19.615], [5.195, 2.768, 24.961], [6.979, 8.198, 20.783], [3.445, 4.064, 24.591], [0.263, 3.43, 17.78], [1.696, 2.768, 24.963], [6.947, 9.315, 24.588], [10.446, 0.285, 23.202], [6.945, 2.814, 23.006], [7.506, 9.266, 19.085], [5.198, 8.02, 24.959], [5.195, 10.46, 25.013], [9.824, 2.036, 19.195], [3.444, 2.813, 23.006], [1.796, 5.838, 19.383], [3.446, 9.314, 24.588], [6.98, 6.536, 19.44], [6.943, 4.064, 24.591], [10.181, 2.917, 20.957], [3.549, 1.554, 19.376], [0.398, 4.409, 19.862], [3.446, 0.286, 23.199], [9.016, 4.553, 17.913], [8.694, 6.65, 23.489], [10.449, 8.065, 23.002], [8.711, 9.409, 21.294], [8.621, 1.614, 21.416], [10.446, 9.312, 24.59], [1.601, 1.912, 21.152], [3.447, 5.537, 23.202], [10.47, 6.998, 19.255], [5.248, 1.632, 21.404], [1.695, 6.65, 23.486], [8.483, 4.135, 20.844], [1.566, 4.939, 17.573], [6.123, 3.974, 19.023], [8.696, 8.019, 24.96], [8.695, 10.461, 25.018], [6.78, 2.871, 20.806], [3.212, 4.425, 19.844], [5.202, 6.906, 21.363], [10.447, 2.812, 23.009], [8.648, 0.264, 19.815], [0.026, 8.375, 20.88], [3.617, 2.762, 20.924], [7.094, 1.503, 19.298], [5.197, 1.401, 23.488], [3.447, 8.063, 23.004], [1.695, 5.21, 25.014], [5.195, 5.21, 25.015], [5.099, 5.496, 19.903], [1.696, 1.4, 23.49], [8.697, 2.769, 24.963], [1.378, 1.721, 17.77], [3.596, 6.867, 19.206], [8.692, 5.21, 25.017], [6.944, 5.536, 23.201], [1.722, 6.902, 21.234], [6.949, 8.065, 23.003], [1.695, 8.018, 24.958], [6.948, 0.288, 23.2], [1.697, 10.459, 25.016], [3.447, 8.385, 20.719], [10.445, 4.064, 24.592], [1.756, 9.527, 21.127], [5.234, 9.288, 20.593], [8.81, 6.898, 21.312], [8.698, 1.401, 23.492], [10.443, 5.536, 23.203], [5.286, 10.383, 18.456], [10.44, 9.888, 19.344], [3.746, 3.034, 16.842], [10.449, 3.231, 15.731], [5.246, 3.221, 8.107], [2.474, 4.683, 9.677], [9.4, 9.77, 16.508], [2.481, 7.783, 16.19], [8.247, 3.155, 14.016], [7.353, 6.178, 15.876], [2.915, 9.431, 18.91], [7.295, 2.812, 17.328]]}, "run_times": ["melt and quench of 2 cells with the learned potential PET-MAD, 64 runs (156 atoms): 1,880 to 4,487 s each on 4 vCPUs (AMD EPYC, Intel Xeon).", "r²SCAN relaxation, 124 runs (156 atoms): 123 to 1,184 s each on 16 vCPUs (AMD EPYC, Intel Xeon).", "HSE06 single point, 4 runs (156 atoms): 455 to 1,571 s each on 16 vCPUs (AMD EPYC, Intel Xeon)."]}